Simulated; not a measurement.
{"property": "hyperfine couplings of a paramagnetic defect, as ESR and ENDOR would see them", "host": "4H-SiC", "formula": "SiC", "defect": "Al on a site of Si next to Sc on a site of Si", "symbol": "Al_Si–Sc_Si", "charge": -1, "spin_S": "1/2", "lies_on": "the hexagonal site of Si and the quasi-cubic site of Si", "method": "Every coupling is calculated by DFT, and not measured, in the plane-wave PAW program VASP 6.6.1 (a patched build), with the tensors as in Szász, Hornos, Marsman and Gali (Phys. Rev. B 88, 075202). Each is under its method's name: the screened hybrid HSE06; DD-PBE0, an unscreened hybrid with a share of 1/ε∞ = 0.151 of exact exchange (with ε∞ from r²SCAN in our DFT code); the meta-GGA r²SCAN; or the GGA PBEsol. With less exact exchange a trapped carrier tends to spread further. The cell has 160 sites, on r²SCAN's lattice from our DFT code, with the Γ point alone, a cutoff of 400 eV and the PAW files Al_GW, C, Sc_sv and Si_GW. The starting structure and the spin came from an earlier search over sites, shapes and spins, in r²SCAN and HSE06 in our DFT code. HSE06 relaxed it at that spin, aiming at forces under 0.05 eV/Å. Each method was then made self-consistent at that one structure and spin, from HSE06's orbitals. To show the one k-point's error, which is probably smaller in the hybrids, PBEsol was also run on a 2×2×2 Monkhorst–Pack mesh. The contact term includes VASP's perturbative term for the core's polarisation at C and Sc, which VASP finds with a GGA's potential in every method. It leaves out the frozen core's polarisation at Al and Si. The calculation is scalar-relativistic, with no spin–orbit coupling, and so has no g shift and no orbital term. It has no vibrations either. Nuclear spins, moments and abundances are from EasySpin's table, after Stone (IAEA INDC(NDS)-0658 and 0650).", "lab_check": "For nuclei other than transition-metal guests' own, the method passed its check against 73 measured couplings of 45 centres: HSE06's median error in a coupling's size was 7%, with 65 within 30%. DD-PBE0's was 7%, r²SCAN's 10% and PBEsol's 19%. HSE06's median error in 16 measured quadrupole couplings' sizes was 8%, and 58 of 71 centres had the point group of their source's model. Signs weren't checked, and many of the measured values were read from abstracts or from others' tables. Another 8 measured centres have no finished calculation.", "known_error": "In tests in HSE06 on a few centres, the largest coupling of the atom with the most spin changed by up to 7% in a cell twice as large (5 centres, in SiC, AlN, Si₃N₄ and HfO₂), by up to 3% with a higher cutoff and finer grids (9 centres), and by under 1% when relaxed further (10). In the first two of those tests, weaker couplings changed by up to 11% and 6%. All of those were at the Γ point. For five more centres in smaller cells of InGaZnO₄, In₂O₃ and ZnO, three of them at a mean-value point, the higher cutoff and finer grids changed none by over 4%. In narrower gaps the spin reaches further, and the errors are larger: for Se⁺ in Si, in PBEsol, 512 sites on a mesh changed the nearest Si's coupling by about 20%, and a weaker one by over a factor of two. Each PAW file was tested on a few small radicals or free ions, against all-electron X2C in PySCF in the same functional, with the coupling's operator by our own code. Each isotope below has VASP's error in a for the worst test with s-like spin, and for the worst with pure p or d spin, whose a comes from polarisation alone, where there was such a test. Those errors are percentages of the all-electron HSE06 value, and a positive one lies on the side away from zero. With p or d spin, much of r²SCAN's and PBEsol's difference from HSE06 in a is this error in the core's treatment, so b and the atoms' spins compare the functionals more fairly. The field gradients weren't tested in that way. Quadrupole couplings of B, Zn, Ga, Ge and In may be somewhat off. Searching 61 defects again, with three times the random moves, found a lower state at 7 of their 183 stable charges (4%).", "definitions": "Couplings are for H = S·A·I, with the state's whole spin S, and include the sign of the isotope's magnetic moment. The isotropic part a is the contact term. The axial part b is half of the dipolar principal value of largest size, so an axial tensor has a + 2b along its axis and a − b across it. At g = 2, 28.0 MHz splits a line by 1 mT. Vzz is the electric field gradient's principal value of largest size, and η is |Vxx − Vyy|/|Vzz|. In the methods other than HSE06, b and Vzz are from the principal values whose axes lie nearest to HSE06's. An atom's spin is the net spin, in electrons, of all the space that is nearer to it than to any other atom, so a vacancy's is shared among its neighbours. The parts by angular momentum are those within its PAW sphere, which misses much of a diffuse orbital and can take in some of a neighbour's. Places are in Å from the defect's middle. They and the axes are in the Cartesian frame of the primitive cell below. A small v is a vacancy.", "notes": ["The quadrupole coupling of Al may be somewhat too small, through its PAW file."], "structure_in_HSE06": {"in_words": "One Sc lies on a 4-fold site of Si, with 4 C at 2.09 to 2.17 Å. One Al lies on a 4-fold site of Si, with 4 C at 1.95 to 1.99 Å. Those two atoms are 3.00 Å apart.", "atoms_as_element_x_y_z_spin": ["Sc -0.76 -0.44 1.22 0.10", "Al 0.76 0.44 -1.22 0.01", "C 2.36 -0.52 -1.81 0.02", "C 0.73 2.30 -1.81 0.02", "C -0.90 -0.52 -1.73 0.02", "C 1.04 0.60 0.74 0.60", "C -0.82 -2.46 0.68 0.01", "C -2.54 0.52 0.69 0.01", "C -0.80 -0.46 3.39 0.00"]}, "spin_on_all_atoms_by_element": {"HSE06": {"Al": 0.01, "C": 0.86, "Sc": 0.1, "Si": 0.03}, "DD-PBE0": {"Al": 0.01, "C": 0.85, "Sc": 0.1, "Si": 0.04}, "r²SCAN": {"Al": 0.01, "C": 0.86, "Sc": 0.11, "Si": 0.02}, "PBEsol": {"Al": 0.01, "C": 0.84, "Sc": 0.1, "Si": 0.06}, "PBEsol on the mesh": {"Al": 0.01, "C": 0.84, "Sc": 0.1, "Si": 0.05}}, "isotopes": {"⁴⁵Sc": {"I": "7/2", "γ/2π_MHz/T": 10.359, "Q_barn": -0.22, "natural_abundance_percent": 100.0, "tests_on_radicals": {"with pure d spin": {"all_electron_a_in_HSE06_MHz": -230, "VASP's_error_percent": {"HSE06": 3, "r²SCAN": -24, "PBEsol": 4}}, "with s-like spin": {"all_electron_a_in_HSE06_MHz": 1569, "VASP's_error_percent": {"HSE06": -4, "r²SCAN": 1, "PBEsol": -4}}, "VASP's_error_in_b_in_HSE06_percent": 13}}, "²⁷Al": {"I": "5/2", "γ/2π_MHz/T": 11.103, "Q_barn": 0.1466, "natural_abundance_percent": 100.0, "tests_on_radicals": {"with s-like spin": {"all_electron_a_in_HSE06_MHz": 640, "VASP's_error_percent": {"HSE06": -1, "r²SCAN": -5, "PBEsol": 0}}, "with pure p spin": {"all_electron_a_in_HSE06_MHz": -118, "VASP's_error_percent": {"HSE06": 4, "r²SCAN": 11, "PBEsol": -4}}, "VASP's_error_in_b_in_HSE06_percent": 0}}, "¹³C": {"I": "1/2", "γ/2π_MHz/T": 10.708, "natural_abundance_percent": 1.07, "tests_on_radicals": {"with s-like spin": {"all_electron_a_in_HSE06_MHz": 288, "VASP's_error_percent": {"HSE06": 1, "r²SCAN": 9, "PBEsol": 5}}, "with pure p spin": {"all_electron_a_in_HSE06_MHz": 83.2, "VASP's_error_percent": {"HSE06": 5, "r²SCAN": 40, "PBEsol": 19}}, "VASP's_error_in_b_in_HSE06_percent": 3}}, "²⁹Si": {"I": "1/2", "γ/2π_MHz/T": -8.465, "natural_abundance_percent": 4.6832, "tests_on_radicals": {"with s-like spin": {"all_electron_a_in_HSE06_MHz": -416, "VASP's_error_percent": {"HSE06": 1, "r²SCAN": -5, "PBEsol": 2}}, "with pure p spin": {"all_electron_a_in_HSE06_MHz": -145, "VASP's_error_percent": {"HSE06": 3, "r²SCAN": -15, "PBEsol": 8}}, "VASP's_error_in_b_in_HSE06_percent": -1}}}, "about_the_shells": "No symmetry was imposed on the runs. The approximate point group has those of the crystal's operations that keep the nearby atoms within 0.07 Å (0.2 Å in a flexible network, if its bonds match), and the main spins and their couplings within 15%, in HSE06 or on a mesh if one was run. Spins and tensors are averaged over it, since the supercell and its k-point often have less symmetry than the defect. Where they split like nuclei by more than that, the group found is too low. A shell is the nuclei of one element that lie about as far from the defect's middle and whose principal values match within about 5% of the largest, by symmetry or by chance. Its values are their mean, and its place, neighbours and axis are those of one of them. Only the defect's own atoms, those with the most spin and the most strongly coupled are given, and none that lies nearly as close to the defect's image in the next cell. The values are for one frozen structure, whose spin can be gathered on fewer atoms than ESR finds. A real centre that hops or tunnels between like distortions shows their average, and one on another of the host's sites may differ.", "approximate_point_group": "Cs", "shells": [{"nucleus": "⁴⁵Sc", "count": 1, "role": "the defect's own", "place_Å": "-0.76 -0.44 1.22", "from_the_nearest_atom_with_the_most_spin_Å": 2.14, "neighbours": "4 C at 2.09 to 2.17 Å", "spin_on_each_atom": {"HSE06": 0.103, "DD-PBE0": 0.102, "r²SCAN": 0.106, "PBEsol": 0.097, "PBEsol on the mesh": 0.095}, "spin_in_its_sphere_in_HSE06": {"s": 0.007, "p": 0.031, "d": 0.099}, "isotropic_a_MHz": {"HSE06": 81.5, "DD-PBE0": 57.4, "r²SCAN": 88.3}, "core's_part_of_a_in_HSE06_MHz": -15.1, "axial_b_MHz": {"HSE06": 32.9, "DD-PBE0": 31.9, "r²SCAN": 32.3, "PBEsol": 27.5, "PBEsol on the mesh": 29.2}, "principal_values_in_HSE06_MHz": [147, 49.9, 47.3], "axis_of_b_in_HSE06": "0.86 0.50 -0.11", "quadrupole_coupling_eQVzz/h_MHz": {"HSE06": 13.6, "DD-PBE0": 13.2, "r²SCAN": 12.7, "PBEsol": 11.9, "PBEsol on the mesh": 11.9}, "η_in_HSE06": 0.98}, {"nucleus": "²⁷Al", "count": 1, "role": "the defect's own", "place_Å": "0.76 0.44 -1.22", "from_the_nearest_atom_with_the_most_spin_Å": 1.99, "neighbours": "4 C at 1.95 to 1.99 Å", "spin_on_each_atom": {"HSE06": 0.007, "DD-PBE0": 0.008, "r²SCAN": 0.005, "PBEsol": 0.011, "PBEsol on the mesh": 0.011}, "spin_in_its_sphere_in_HSE06": {"s": -0.003, "p": -0.001, "d": 0.008}, "isotropic_a_MHz": {"HSE06": -24.9, "DD-PBE0": -23.3, "r²SCAN": -24.0, "PBEsol": -16.0, "PBEsol on the mesh": -15.9}, "axial_b_MHz": {"HSE06": 2.16, "DD-PBE0": 2.09, "r²SCAN": 1.85, "PBEsol": 1.82, "PBEsol on the mesh": 1.89}, "principal_values_in_HSE06_MHz": [-27.1, -27.0, -20.6], "axis_of_b_in_HSE06": "0.06 0.04 1.00", "quadrupole_coupling_eQVzz/h_MHz": {"HSE06": 6.26, "DD-PBE0": 5.99, "r²SCAN": 5.77, "PBEsol": 5.15, "PBEsol on the mesh": 4.92}, "η_in_HSE06": 0.26}, {"nucleus": "¹³C", "count": 1, "role": "the one with the most spin in HSE06", "place_Å": "1.04 0.60 0.74", "neighbours": "2 Si at 1.83 Å, 1 Al at 1.99 Å and 1 Sc at 2.14 Å", "spin_on_each_atom": {"HSE06": 0.604, "DD-PBE0": 0.561, "r²SCAN": 0.574, "PBEsol": 0.437, "PBEsol on the mesh": 0.431}, "spin_in_its_sphere_in_HSE06": {"s": 0.018, "p": 0.32}, "isotropic_a_MHz": {"HSE06": 55.5, "DD-PBE0": 48.3, "r²SCAN": 95.1, "PBEsol": 37.1, "PBEsol on the mesh": 34.9}, "core's_part_of_a_in_HSE06_MHz": -64.7, "axial_b_MHz": {"HSE06": 56.4, "DD-PBE0": 53.0, "r²SCAN": 55.6, "PBEsol": 40.8, "PBEsol on the mesh": 40.3}, "principal_values_in_HSE06_MHz": [168, -1.35, -0.62], "axis_of_b_in_HSE06": "0.78 0.45 -0.44"}, {"nucleus": "²⁹Si", "count": 2, "place_Å": "2.35 -0.49 1.42", "from_the_nearest_atom_with_the_most_spin_Å": 1.83, "neighbours": "4 C at 1.83 to 1.88 Å", "spin_on_each_atom": {"HSE06": 0.003, "DD-PBE0": 0.004, "r²SCAN": 0.0, "PBEsol": 0.007, "PBEsol on the mesh": 0.007}, "spin_in_its_sphere_in_HSE06": {"s": -0.003, "p": -0.008, "d": 0.01}, "isotropic_a_MHz": {"HSE06": 29.8, "DD-PBE0": 26.3, "r²SCAN": 27.3, "PBEsol": 18.0, "PBEsol on the mesh": 17.1}, "axial_b_MHz": {"HSE06": 0.43, "DD-PBE0": 0.35, "r²SCAN": 0.51, "PBEsol": 0.26, "PBEsol on the mesh": 0.24}, "principal_values_in_HSE06_MHz": [30.7, 29.5, 29.2], "axis_of_b_in_HSE06": "0.48 0.67 -0.57"}, {"nucleus": "¹³C", "count": 2, "place_Å": "3.85 0.42 0.76", "from_the_nearest_atom_with_the_most_spin_Å": 2.81, "neighbours": "4 Si at 1.87 to 1.91 Å", "spin_on_each_atom": {"HSE06": 0.057, "DD-PBE0": 0.058, "r²SCAN": 0.057, "PBEsol": 0.058, "PBEsol on the mesh": 0.053}, "spin_in_its_sphere_in_HSE06": {"s": 0.004, "p": 0.033}, "isotropic_a_MHz": {"HSE06": 17.5, "DD-PBE0": 15.4, "r²SCAN": 19.8, "PBEsol": 11.4, "PBEsol on the mesh": 10.4}, "core's_part_of_a_in_HSE06_MHz": -6.6, "axial_b_MHz": {"HSE06": 6.33, "DD-PBE0": 6.46, "r²SCAN": 6.51, "PBEsol": 6.27, "PBEsol on the mesh": 5.69}, "principal_values_in_HSE06_MHz": [30.2, 11.2, 11.1], "axis_of_b_in_HSE06": "0.98 0.16 -0.11"}, {"nucleus": "²⁹Si", "count": 2, "place_Å": "5.37 -0.47 1.39", "from_the_nearest_atom_with_the_most_spin_Å": 4.5, "neighbours": "4 C at 1.87 to 1.89 Å", "spin_on_each_atom": {"HSE06": 0.009, "DD-PBE0": 0.009, "r²SCAN": 0.009, "PBEsol": 0.009, "PBEsol on the mesh": 0.009}, "spin_in_its_sphere_in_HSE06": {"s": 0.001, "p": 0.005, "d": 0.002}, "isotropic_a_MHz": {"HSE06": -7.13, "DD-PBE0": -6.62, "r²SCAN": -7.8, "PBEsol": -5.46, "PBEsol on the mesh": -6.15}, "axial_b_MHz": {"HSE06": -2.09, "DD-PBE0": -2.1, "r²SCAN": -2.11, "PBEsol": -1.94, "PBEsol on the mesh": -1.8}, "principal_values_in_HSE06_MHz": [-11.3, -5.18, -4.9], "axis_of_b_in_HSE06": "0.82 -0.46 0.36"}, {"nucleus": "¹³C", "count": 2, "place_Å": "2.36 -0.52 -1.81", "from_the_nearest_atom_with_the_most_spin_Å": 3.08, "neighbours": "3 Si at 1.85 Å and 1 Al at 1.95 Å", "spin_on_each_atom": {"HSE06": 0.023, "DD-PBE0": 0.026, "r²SCAN": 0.026, "PBEsol": 0.032, "PBEsol on the mesh": 0.033}, "spin_in_its_sphere_in_HSE06": {"s": 0.001, "p": 0.014}, "isotropic_a_MHz": {"HSE06": 5.02, "DD-PBE0": 4.62, "r²SCAN": 6.12, "PBEsol": 3.87, "PBEsol on the mesh": 3.77}, "core's_part_of_a_in_HSE06_MHz": -2.77, "axial_b_MHz": {"HSE06": 2.83, "DD-PBE0": 3.09, "r²SCAN": 3.07, "PBEsol": 3.5, "PBEsol on the mesh": 3.57}, "principal_values_in_HSE06_MHz": [10.7, 2.29, 2.1], "axis_of_b_in_HSE06": "0.69 -0.36 -0.62"}, {"nucleus": "²⁹Si", "count": 2, "place_Å": "3.82 0.41 -1.15", "from_the_nearest_atom_with_the_most_spin_Å": 3.36, "neighbours": "4 C at 1.85 to 1.91 Å", "spin_on_each_atom": {"HSE06": -0.001, "DD-PBE0": -0.001, "r²SCAN": -0.001, "PBEsol": 0.0, "PBEsol on the mesh": 0.0}, "spin_in_its_sphere_in_HSE06": {"p": -0.001}, "isotropic_a_MHz": {"HSE06": 1.35, "DD-PBE0": 1.71, "r²SCAN": 1.73, "PBEsol": 2.59, "PBEsol on the mesh": 2.56}, "axial_b_MHz": {"HSE06": -0.39, "DD-PBE0": -0.35, "r²SCAN": -0.39, "PBEsol": -0.26, "PBEsol on the mesh": -0.25}, "principal_values_in_HSE06_MHz": [1.91, 1.57, 0.57], "axis_of_b_in_HSE06": "0.85 -0.03 -0.53"}], "agreement_between_methods": {"about": "Each is against HSE06. The overlap is 1 − Σ|s − s′|/Σ(|s| + |s′|) over all atoms, and is 1 where their spins are the same. The counts and the mean are over the shells above that have a principal value of 5 MHz or more in HSE06, and the mean is of the changes' sizes, in the principal value whose axis lies nearest to that of HSE06's largest.", "DD-PBE0": {"overlap_of_the_atoms'_spins": 0.96, "shells_with_the_same_sign_of_a": "7 of 7", "same_strongest_shell": true, "mean_change_in_the_largest_principal_value_percent": 8}, "r²SCAN": {"overlap_of_the_atoms'_spins": 0.96, "shells_with_the_same_sign_of_a": "7 of 7", "same_strongest_shell": true, "mean_change_in_the_largest_principal_value_percent": 10}, "PBEsol": {"overlap_of_the_atoms'_spins": 0.83, "shells_with_the_same_sign_of_a": "7 of 7", "same_strongest_shell": true, "mean_change_in_the_largest_principal_value_percent": 28}}, "host_crystal": {"space_group": "P6_3mc", "primitive_cell_Å": ["3.0779 0.0000 0.0000", "-1.5390 2.6655 0.0000", "0.0000 0.0000 10.0772"], "supercell_matrix": [[0, 4, 0], [2, -1, -1], [-5, -2, 0]], "nearest_image_Å": 12.3}, "run_times": ["a rough start in PBEsol or PBEsol+U, an HSE06 relaxation, and the couplings in HSE06 and then in the three other methods, and in PBEsol on a mesh, in VASP (160 atoms): 2,054 s on 16 vCPUs (Intel Xeon)."]}